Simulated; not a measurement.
{"formula": "CsNa2(CO3)2", "space_group": "C2/m", "property": "relaxed structure and formation energy", "method": {"name": "r²SCAN", "program": "dft", "known_error": "On oxides and halides in our tests, it missed measured formation enthalpies by 0.07 eV per atom and volumes by 1% on average. Its competing phases and elements may have used any of our builds. Put on one zero, their energies agreed within 0.13 meV per atom in nine of ten, but about one magnetic run in fifty ended in another state."}, "notes": ["A learned potential took the relaxation's first steps, and DFT finished it. No distortion of lower symmetry was looked for, except any that an order of spins or orbitals brings, so the crystal may be unstable against one.", "The hull is built from a list of measured and predicted phases of these elements, in the same method. Most of those were relaxed by a learned potential and then loosely by DFT, which in a few left the potential's cell as it was.", "The states at the Fermi level are averaged over about 0.1 eV.", "A label such as O1 counts that element's sites, in the structure's order.", "The formation energy is relative to bcc Cs, bcc Na, graphite and O₂ molecules.", "Our list of phases has no other structure of this formula, so none was compared.", "r²SCAN can give a metal moments that are too large, or that the real one lacks, and can choose the wrong order."], "caution": "Some of these results are doubtful; see the notes after them.", "structure": {"cell": {"a": 10.566, "b": 5.881, "c": 5.934, "beta": 115.12}, "sites": [["Cs", "2a", 0, 0, 0], ["Na", "4i", 0.3168, 0, 0.6997], ["C", "4i", 0.3553, 0, 0.2647], ["O", "4i", 0.4307, 0, 0.1444], ["O", "8j", 0.1833, 0.3125, 0.6748]], "relaxed_in": "r²SCAN", "before_relaxation": {"source": "a calculated one from the Alexandria database", "space_group": "C2/m", "cell": {"a": 10.666, "b": 5.991, "c": 6.119, "beta": 114.04}, "sites": [["Cs", "2a", 0, 0, 0], ["Na", "4i", 0.3173, 0, 0.6997], ["C", "4i", 0.3529, 0, 0.2613], ["O", "4i", 0.4292, 0, 0.1432], ["O", "8j", 0.1862, 0.3142, 0.6789]]}}, "values": {"formation_energy_eV_per_atom": -1.688, "energy_above_hull_meV_per_atom": 55, "cohesive_energy_eV_per_atom": 4.88, "band_gap_eV": 0.0, "states_at_fermi_level_per_eV_per_atom": 0.42, "unenhanced_sommerfeld_coefficient_mJ_per_K2_per_mol_of_atoms": 1.0, "density_g_per_cm3": 2.97, "volume_Å3_per_atom": 15.18, "magnetic_order": "ferromagnetic", "kind_of_order_is_decided_in_this_method": false, "net_moment_μB_per_formula_unit": 1.0, "dimensions_of_bonding": 3, "is_polar": false, "nearest_neighbours_Å": {"C–O": 1.28, "Na–O": 2.28, "Cs–O": 3.23}, "neighbours": {"Cs": "12 O (4 at 3.23, 4 at 3.26 and 4 at 3.74 Å), 2 C at 3.40 Å and 4 Na at 3.56 Å [4 more C at 3.94 Å]", "Na": "6 O at 2.28 to 2.48 Å", "C": "3 O at 1.28 Å and 1 Cs at 3.40 Å", "O1": "1 C at 1.28 Å, 2 Na at 2.39 and 2.42 Å and 2 Cs at 3.23 Å", "O2": "1 C at 1.28 Å, 2 Na at 2.28 and 2.48 Å and 2 Cs at 3.26 and 3.74 Å"}, "shortest_distances_of_other_pairs_Å": {"Na–Na": 3.66}, "lowest_mixture_of_other_formulas": [{"formula": "Na2CO3", "space_group": "P2_1/c", "share_of_atoms": 0.545, "formation_energy_eV_per_atom": -1.877, "structure_is_by_analogy": true}, {"formula": "Cs2C2O5", "space_group": "P2_1", "share_of_atoms": 0.409, "formation_energy_eV_per_atom": -1.755, "structure_is_from": "our own calculations"}, {"formula": "O2", "space_group": "C2/m", "share_of_atoms": 0.045, "formation_energy_eV_per_atom": -0.028, "structure_is_from": "the Materials Project"}], "energy_above_that_mixture_meV_per_atom": 55}, "notes_on_the_results": {"notes": ["Through its 6 O, Na shares edges with 3 Na and 1 C, and corners with 4 C. Through its 3 O, C shares an edge with 1 Na, and corners with 4 Na. That count leaves out Cs.", "The magnetic order is undecided, since a rougher run with opposed spins, which are slight within the atomic spheres, ended near or below parallel spins and wasn't followed up.", "Its Fermi level lies about 0.2 eV above a gap of about 0.4 eV, with 1 electron between them for every 11 atoms, and about 0.2 eV below a gap of about 4.9 eV, with 1 hole between them for every 11 atoms. The crystal's carriers and moments are those of holes in its anions' p bands. A functional without exact exchange spreads such holes too far, and so can a hybrid on the same symmetric structure. A real crystal would probably trap them, on single anions or in bonds between two, and not be a magnetic metal."]}, "run_times": {"relaxation_and_ground_state": ["The learned potential PET-MAD, first guess at the structure, which DFT may not use (11 atoms): 19 s on 4 vCPUs (AMD EPYC).", "r²SCAN single point, 8 runs (11 atoms): from 9 s (120 k-points, light settings) to 29 s (120 k-points, spin-polarised, light settings) on 4 vCPUs (Intel Xeon), summing to 2.5 min.", "r²SCAN single point, 5 runs: from 6 s (11 atoms, 576 k-points) to 18 s (11 atoms, 120 k-points, spin-polarised, light settings) on 16 vCPUs, summing to 58 s.", "r²SCAN relaxation, 2 runs (11 atoms, 245 k-points): 17 s (5 steps) and 38 s (spin-polarised, 7 steps) on 16 vCPUs (Intel Xeon).", "r²SCAN single point with band energies, 2 runs (11 atoms, 576 k-points, spin-polarised): 16 s (bands at 33 k-points) and 31 s (bands at 364 k-points) on 16 vCPUs (Intel Xeon).", "Together these used 54 vCPU-minutes."]}}